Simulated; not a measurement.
{"formula": "B4C", "space_group": "Cm", "property": "relaxed structure and ground state", "method": {"name": "BEEF-vdW", "program": "VASP 6.6.1", "in_general": "The crystal is relaxed with density functional theory in VASP, a plane-wave PAW code, using BEEF-vdW, a nonlocal van der Waals functional that was trained on molecules, solids and surfaces, with spin. DFT starts from a learned potential's guess (PET-MAD or PET-OMat) where that lies near the starting structure, and from the starting structure too where the guess goes far. A few collinear magnetic orders are tried wherever a moment survives, and the relaxation keeps the starting symmetry unless such an order lowers it. All this is at 0 K, for perfectly ordered crystals, without zero-point energy, spin–orbit coupling or a Hubbard U. VASP gives the energies, forces and stresses, and our own optimiser moves the atoms and the cell, with the stress corrected for the finite cutoff.", "caveats": ["Real boron carbide has mostly B₁₁C icosahedra and C–B–C chains, and is rhombohedral because the C takes different places in different icosahedra. In this ordered monoclinic model it always takes the same."]}, "structure": {"cell": {"a": 8.778, "b": 5.609, "c": 5.06, "beta": 118.84}, "sites": [["B", "2a", 0, 0, 0], ["B", "2a", 0.1852, 0, 0.657], ["B", "2a", 0.3835, 0, 0.6315], ["B", "2a", 0.694, 0, 0.8089], ["B", "4b", 0.0246, 0.1626, 0.3241], ["B", "4b", 0.1326, 0.2568, 0.1188], ["B", "4b", 0.251, 0.2543, 0.5142], ["B", "4b", 0.3569, 0.1611, 0.3043], ["C", "2a", 0.1965, 0, 0.994], ["C", "2a", 0.5729, 0, 0.9236], ["C", "2a", 0.8175, 0, 0.701]], "relaxed_in": "BEEF-vdW", "starting_structure": "a calculated one from the Materials Project", "before_relaxation": {"space_group": "Cm", "cell": {"a": 8.755, "b": 5.594, "c": 5.046, "beta": 118.8}, "sites": [["B", "2a", 0, 0, 0], ["B", "2a", 0.1852, 0, 0.6566], ["B", "2a", 0.3833, 0, 0.631], ["B", "2a", 0.6939, 0, 0.8082], ["B", "4b", 0.0248, 0.1625, 0.3239], ["B", "4b", 0.1327, 0.2569, 0.1184], ["B", "4b", 0.2509, 0.2544, 0.5141], ["B", "4b", 0.3566, 0.161, 0.3039], ["C", "2a", 0.1964, 0, 0.9943], ["C", "2a", 0.5729, 0, 0.9228], ["C", "2a", 0.8176, 0, 0.7012]]}}, "values": {"volume_Å3_per_atom": 7.28, "density_g_per_cm3": 2.52, "formation_energy_eV_per_atom": -0.109, "band_gap_eV": 3.0, "least_direct_gap_eV": 3.26, "magnetic_order": "none"}, "notes_on_the_results": {"notes": ["Relaxed B₄C: space group Cm, 15 atoms in the primitive cell, 7.28 Å³ per atom, 2.52 g/cm³", "Neighbours: B1 and B6 have 2 C at 1.59 to 1.77 Å and 4 B at 1.75 to 1.81 Å. B2, B3 and B7 have 1 C at 1.61 to 1.66 Å and 5 B at 1.75 to 1.83 Å. B4 has 2 C at 1.43 and 1.44 Å (179° apart). B5 has 6 B at 1.74 to 1.83 Å. B8 has 5 B at 1.74 to 1.81 Å and 1 C at 1.77 Å. C1 has 6 B (1 at 1.66, 1 at 1.74 and 4 at 1.77 Å). C2 and C3 have 4 B at 1.43 to 1.62 Å.", "Formation energy: −0.109 eV per atom, from α-rhombohedral B (space group R-3m) and graphite (space group P6_3/mmc).", "Magnetism: no moments survive from a start with parallel spins.", "Band gap (BEEF-vdW): 3.00 eV, indirect, from the zone-boundary point k = (1, 0, 0) to the zone-boundary point k = (0, 0, 0.5). The least direct gap is 3.26 eV, at the zone-boundary point k = (0, 0, 0.5). Here k is in the reciprocal axes of the conventional cell."]}, "run_times": {"this_calculation": ["The learned potential PET-MAD, first guess at the structure, which DFT may not use (15 atoms): 10 s on 4 vCPUs (AMD EPYC).", "VASP, BEEF-vdW single point, 2 runs (15 atoms): 24 s (48 k-points, spin-polarised, light settings) and 49 s (189 k-points) on 32 vCPUs (AMD EPYC).", "The learned potential PET-OMat, finite-difference Hessian to precondition DFT's relaxation (15 atoms): 12 s on 4 vCPUs (AMD EPYC).", "VASP, BEEF-vdW relaxation (15 atoms, 48 k-points, 5 steps): 88 s on 32 vCPUs (AMD EPYC).", "VASP, BEEF-vdW single point with band energies (15 atoms, 80 k-points, bands at 174 k-points): 54 s on 32 vCPUs (AMD EPYC).", "Together these used 1.9 vCPU-hours."]}}